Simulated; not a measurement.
{"formula": "LaBr3", "space_group": "P6_3/m", "property": "relaxed structure and ground state", "method": {"name": "MS2", "program": "VASP 6.6.1", "in_general": "The crystal is relaxed with density functional theory in VASP, a plane-wave PAW code, using MS2, a meta-GGA functional, with spin. DFT starts from a learned potential's guess (PET-MAD or PET-OMat) where that lies near the starting structure, and from the starting structure too where the guess goes far. A few collinear magnetic orders are tried wherever a moment survives, and the relaxation keeps the starting symmetry unless such an order lowers it. All this is at 0 K, for perfectly ordered crystals, without zero-point energy, spin–orbit coupling, a Hubbard U or long-range dispersion forces. VASP gives the energies, forces and stresses, and our own optimiser moves the atoms and the cell, with the stress corrected for the finite cutoff. In our tests, runs on one structure settled in states up to 0.17 eV per atom apart, and volumes were up to 8% too small."}, "structure": {"cell": {"a": 8.026, "c": 4.504}, "sites": [["La", "2c", "1/3", "2/3", 0.25], ["Br", "6h", 0.3885, 0.0869, 0.25]], "relaxed_in": "MS2", "starting_structure": "a measured one from the Crystallography Open Database", "before_relaxation": {"space_group": "P6_3/m", "cell": {"a": 7.965, "c": 4.512}, "sites": [["La", "2c", "1/3", "2/3", 0.25], ["Br", "6h", 0.3851, 0.0863, 0.25]]}}, "values": {"volume_Å3_per_atom": 31.41, "density_g_per_cm3": 5.0, "formation_energy_eV_per_atom": -2.119, "band_gap_eV": 3.66, "least_direct_gap_eV": 3.66, "magnetic_order": "none"}, "measured": ["Measured at an unlisted temperature: a = 7.965 Å and c = 4.512 Å (Krämer et al., Zeitschrift für anorganische und allgemeine Chemie 575, 61, 1989; COD 1540318). The relaxed volume is 1.4% larger. In the measured cell, the relaxed fractional coordinates put every atom within 0.03 Å of its measured place."], "notes_on_the_results": {"notes": ["Relaxed LaBr₃: space group P6_3/m, 8 atoms in the primitive cell, 31.41 Å³ per atom, 5.00 g/cm³", "Neighbours: La has 9 Br (6 at 3.09 and 3 at 3.17 Å) [LaBr₉ tricapped trigonal prism]. Br has 3 La (2 at 3.09 and 1 at 3.17 Å).", "Formation energy: −2.119 eV per atom, from double hcp La (space group P6_3/mmc) and solid Br₂ (space group Cmce).", "Magnetism: no moments survive from a start with parallel spins.", "Band gap (MS2): 3.66 eV, direct, at Γ."]}, "run_times": {"this_calculation": ["VASP, MS2 single point, 2 runs (8 atoms): 2.9 min (36 k-points, spin-polarised, light settings) and 3.6 min (112 k-points) on 4 vCPUs (AMD EPYC).", "The learned potential PET-OMat, finite-difference Hessian to precondition DFT's relaxation (8 atoms): 9 s on 4 vCPUs (AMD EPYC).", "VASP, MS2 relaxation (8 atoms, 36 k-points, 3 steps): 3.4 min on 4 vCPUs (Intel Xeon).", "VASP, MS2 single point with band energies (8 atoms, 45 k-points, bands at 73 k-points): 9.4 min on 4 vCPUs (AMD EPYC).", "Together these used 78 vCPU-minutes."]}}